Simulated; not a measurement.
{"formula": "Sr3SeS2", "space_group": "P-3m1", "property": "lattice thermal conductivity", "of": {"temperature_K": 600}, "method": {"name": "the phonons' Boltzmann equation with three-phonon, four-phonon and isotope scattering, and wave-like tunnelling between branches, on forces from r²SCAN+rVV10", "program": "The DFT code, phono3py 4.13 and FourPhonon 1.3, with our own scripts for the force constants", "known_error": "In our test of r²SCAN near 300 K on 44 crystals that are bonded in three dimensions, it lay typically 13% above single crystals' measured values and 50% above polycrystals', and one in ten was off by a factor of 2."}, "notes": ["Se and S are ordered here on sites with like surroundings, over which a real sample may mix them at random. The conductivity is the ordered model's. Scattering by disorder is left out, so the disordered alloy's may be several times lower, above all where it mixes unlike masses.", "The conductivity is a mean over directions, for the perfect lattice as it is at 0 K, whether or not that survives to this temperature.", "The force constants were fitted to the forces in 124 randomly displaced supercells, with Born charges found by perturbation theory with r²SCAN.", "The strongest bonds set the cubic forces' share, which says little of a loosely held atom.", "The carriers' medians are weighted by the heat that each mode carries, and that of the free path needn't be the product of the other two. These medians follow whichever modes still carry the heat, so more scattering can raise them.", "Branches are counted from the lowest at each wavevector.", "The phonons' mesh has 2,023 wavevectors, and a listed mode's share of the heat is that of all its equivalent wavevectors together. The modes nearest Γ also stand for the longer waves that the mesh misses, so their shares, and those of the lowest frequencies, depend on the mesh. The four-phonon rates are sampled at random, so the lifetime and share of a mode that is scattered mostly that way can be far off.", "Tunnelling between branches is in the conductivity, and is left out of the shares of the heat and of the medians.", "An element's sites are numbered in the order in which the structure lists them.", "Wavevectors q are in the reciprocal axes of the conventional cell.", "The remaining notes are on the crystal's structure and ground state.", "The gap in r²SCAN+rVV10 is typically 20 to 30% too narrow, by our tests."], "structure": {"cell": {"a": 4.306, "c": 10.556}, "sites": [["Sr", "1a", 0, 0, 0], ["Sr", "2d", "1/3", "2/3", 0.3259], ["Se", "1b", 0, 0, 0.5], ["S", "2d", "1/3", "2/3", 0.837]], "relaxed_in": "r²SCAN+rVV10", "starting_structure": "a calculated one from the Open Quantum Materials Database"}, "values": {"conductivity_W_per_m_K": 3.7, "conductivity_by_axis_W_per_m_K": {"a": 3.7, "b": 3.7, "c": 3.6}, "isotopically_pure_conductivity_W_per_m_K": 3.7, "conductivity_in_100_nm_grains_W_per_m_K": 2.8, "conductivity_by_axis_within_one_100_nm_grain_W_per_m_K": {"a": 2.9, "b": 2.9, "c": 2.6}, "frequency_below_which_heat_is_carried_in_100_nm_grains_cm-1": {"50%": 76, "90%": 127}, "percent_of_heat_by_the_lowest_three_branches_in_100_nm_grains": 61, "lattice_thermal_diffusivity_mm2_per_s": 2.5, "isochoric_heat_capacity_MJ_per_m3_K": 1.45, "heat_carriers": {"median_free_path_nm": 16, "median_speed_km_per_s": 2.4, "median_lifetime_ps": 6.3, "percent_of_heat_capacity_that_carries_half_the_heat": 3.2}, "frequency_below_which_heat_is_carried_cm-1": {"50%": 67, "90%": 122}, "percent_of_heat_by_frequency_cm-1": {"0 to 20": 8, "20 to 40": 18, "40 to 60": 18, "60 to 80": 19, "80 to 100": 17, "100 to 120": 8, "120 to 140": 7, "140 to 160": 2, "over 160": 3}, "percent_of_heat_by_branch": {"1": 30, "2": 20, "3": 20, "4": 6, "5": 6, "6": 3, "7 to 18": 15}, "modes_that_carry_the_most_heat": [{"branch": 2, "at": "q = (1/17, 0, 1/7)", "equivalent_wavevectors": 6, "frequency_cm-1": 18, "speed_km_per_s": 2.5, "lifetime_ps": 150, "percent_of_heat": 2.9}, {"branch": 1, "at": "q = (1/17, 0, 1/7)", "equivalent_wavevectors": 6, "frequency_cm-1": 17, "speed_km_per_s": 2.5, "lifetime_ps": 130, "percent_of_heat": 2.7}, {"branch": 3, "at": "q = (0, 0, 1/7)", "equivalent_wavevectors": 2, "frequency_cm-1": 21, "speed_km_per_s": 4.6, "lifetime_ps": 100, "percent_of_heat": 2.6}, {"branch": 1, "at": "q = (1/17, 1/17, 0)", "equivalent_wavevectors": 6, "frequency_cm-1": 23, "speed_km_per_s": 2.5, "lifetime_ps": 120, "percent_of_heat": 2.2}, {"branch": 3, "at": "q = (1/17, 0, 0)", "equivalent_wavevectors": 6, "frequency_cm-1": 26, "speed_km_per_s": 5.0, "lifetime_ps": 15, "percent_of_heat": 1.5}, {"branch": 3, "at": "q = (0, 1/17, 1/7)", "equivalent_wavevectors": 6, "frequency_cm-1": 33, "speed_km_per_s": 4.7, "lifetime_ps": 19, "percent_of_heat": 1.4}, {"branch": 1, "at": "q = (2/17, 1/17, 1/7)", "equivalent_wavevectors": 12, "frequency_cm-1": 36, "speed_km_per_s": 2.3, "lifetime_ps": 50, "percent_of_heat": 1.3}, {"branch": 1, "at": "q = (1/17, 1/17, 2/7)", "equivalent_wavevectors": 12, "frequency_cm-1": 32, "speed_km_per_s": 2.5, "lifetime_ps": 39, "percent_of_heat": 1.1}], "heat_capacity_weighted_anharmonic_linewidth_percent_of_frequency": 2.4, "that_linewidth_without_four_phonon_scattering_percent": 1.4, "cubic_forces_at_classical_thermal_displacements_percent_of_harmonic": 26, "four_phonon_percent_of_heat_carrying_phonons_scattering": 15, "tunnelling_percent_of_conductivity": 4}, "ground_state": {"method": "r²SCAN+rVV10", "program": "dft", "energy_above_hull_meV_per_atom": 5, "magnetic_order": "none"}, "notes_on_the_results": {"notes": ["The conductivity would be 22% higher without four-phonon scattering, and 2% lower in the relaxation-time approximation.", "Our own correction for the longest sound waves, which phono3py's mesh samples poorly, gives 6% of the conductivity.", "The grains' walls are taken to scatter every phonon. The conductivity in grains includes 0.16 W/(m K) of tunnelling, which was calculated again with the walls' scattering added to the modes' widths. The values by axis within one grain include tunnelling.", "Tunnelling isn't calculated again for the mean values without four-phonon scattering and with one isotope of each element, but is held at 0.16 W/(m K).", "By the fitted force constants, the lowest optical mode at Γ is 87 cm⁻¹, moving the atoms mostly perpendicular to c, with 76% of its kinetic energy on Sr (61% on Sr1 and 15% on Sr2) and 19% on Se; and the lowest mode of the waves that double the cell, at A, is 48 cm⁻¹, moving the atoms mostly perpendicular to c, with 61% of its kinetic energy on Sr (61% on Sr2) and 34% on Se. A mode can be low because its atoms are heavy, so these shares needn't show which atom is held most loosely.", "A separate calculation of its harmonic spectrum, by frozen waves, found no imaginary mode at its own wavevectors."]}, "run_times": {"this_property": ["Drawing of randomly displaced supercells: 1 s on 4 vCPUs (AMD EPYC).", "r²SCAN+rVV10 single point, 94 runs: from 4 s (24 atoms, 12 k-points) to 27 s (30 atoms, 36 k-points) on 16 vCPUs (AMD EPYC), summing to 14 min.", "r²SCAN+rVV10 single point, 34 runs: from 13 s to 26 s (both of those: 18 atoms, 16 k-points) on 4 vCPUs, summing to 9.4 min.", "r²SCAN DFPT permittivity and Born charges with their ground state (6 atoms, 81 k-points, further k-points of its own for the field's response): 21 s on 4 vCPUs (AMD EPYC).", "phono3py and FourPhonon, phonon Boltzmann transport with three-phonon scattering and randomly sampled four-phonon processes, after a fit of force constants to given forces (6 atoms, 2,023 three-phonon q-points): 2.5 min on 16 vCPUs (Intel Xeon).", "Together these used 5.0 vCPU-hours."]}}